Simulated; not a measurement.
{"formula": "Ag2VI3O11", "space_group": "Pbca", "property": "the band gap in LAK, TASK, mTASK or HLE17, semilocal stand-ins for a hybrid", "method": {"name": "a meta-GGA made for gaps, starting from the crystal as relaxed in r²SCAN+rVV10", "program": "VASP 6.6.1", "settings": {"functional": "LAK"}, "run_in": "LAK", "in_general": "Each meta-GGA is self-consistent on the ground state's structure and magnetic order, without spin–orbit coupling. Against measured gaps, our mean signed errors for s–p semiconductors and for insulators over 4.5 eV were: TASK +0.1 and −0.5 eV, mTASK +0.4 and +0.5, LAK −0.2 and −2.4, HLE17 −0.3 and −1.7, and r²SCAN −0.6 and −2.5. All were low for oxides with empty d shells, and TASK averaged −0.7 in oxides and fluorides. VASP gives the levels, and our own scripts find the band edges. Any check in GPAW calls Libxc through a wrapper of our own for LAK and HLE17, and makes some of its PAW files afresh."}, "structure": {"cell": {"a": 7.051, "b": 34.616, "c": 7.718}, "sites": [["Ag", "8c", 0.0482, 0.0821, 0.2363], ["Ag", "8c", 0.0458, 0.2387, 0.7816], ["V", "8c", 0.0406, 0.5819, 0.7823], ["I", "8c", 0.19, 0.6831, 0.0537], ["I", "8c", 0.1995, 0.6492, 0.5356], ["I", "8c", 0.2477, 0.0063, 0.0188], ["O", "8c", 0.0177, 0.121, 0.8743], ["O", "8c", 0.051, 0.6887, 0.4674], ["O", "8c", 0.0535, 0.5299, 0.8982], ["O", "8c", 0.0547, 0.038, 0.9518], ["O", "8c", 0.0704, 0.1865, 0.4116], ["O", "8c", 0.0814, 0.6066, 0.9556], ["O", "8c", 0.1834, 0.69, 0.8193], ["O", "8c", 0.2001, 0.6215, 0.3343], ["O", "8c", 0.2154, 0.5314, 0.2254], ["O", "8c", 0.2288, 0.7333, 0.1075], ["O", "8c", 0.2339, 0.0748, 0.6925]], "relaxed_in": "r²SCAN+rVV10", "starting_structure": "a measured one from the Crystallography Open Database"}, "values": {"band_gap_in_LAK_in_eV": 1.01, "excess_of_the_least_direct_gap_over_the_band_gap_in_LAK_in_eV": 0.02}, "notes_on_the_results": {"notes": ["Band gap in LAK, by VASP, on the structure that r²SCAN+rVV10 gave: 1.01 eV, indirect, from Γ to a point near k = (0.23, 0.17, 0.06). At their nearest, the two edges' k-points lie 0.21 Å⁻¹ apart. The least direct gap is 1.03 eV, at a point near k = (0.13, 0, 0). Here k is in the reciprocal axes of the conventional cell.", "Band gap in r²SCAN+rVV10 itself, by our DFT code in the ground state: 0.96 eV, indirect, from Γ to a point near k = (0.21, 0, 0)."]}, "run_times": {"this_calculation": ["VASP, LAK ground state and band-edge search, unfinished (136 atoms, 18 k-points): 9.4 h on 60 vCPUs (AMD EPYC).", "VASP, LAK ground state and band-edge search (136 atoms, 18 k-points): 5.8 h on 60 vCPUs (AMD EPYC).", "Together these used 911 vCPU-hours."]}}